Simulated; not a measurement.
{"title": "Selective deposition: H₂ [hydrogen] on what MoO₂(acac)₂ [bis(acetylacetonato)dioxomolybdenum] leaves on amorphous Si₃N₄ with 4.3 NH₂ and 4.3 NH per nm²", "notation": "A star marks what is bound to the surface. ·H marks a molecule or ligand that has taken up a hydrogen. acac is acetylacetonato. ·H₂ marks one that has taken up two. Where an atom is called the face's, it may be the fragment's.", "series": [{"series": "Selective deposition: H₂ [hydrogen] on what MoO₂(acac)₂ [bis(acetylacetonato)dioxomolybdenum] leaves on each surface", "what_changes": "the surface"}, {"series": "Selective deposition: H₂ [hydrogen] on what each precursor leaves on amorphous Si₃N₄ with 4.3 NH₂ and 4.3 NH per nm²", "what_changes": "the precursor"}, {"series": "Selective deposition: each co-reactant on what MoO₂(acac)₂ [bis(acetylacetonato)dioxomolybdenum] leaves on amorphous Si₃N₄ with 4.3 NH₂ and 4.3 NH per nm²", "what_changes": "the co-reactant"}], "method": {"slab": "The slab was cut from a glass that learned NEP potentials quenched from the melt, and that r²SCAN+rVV10 relaxed to zero stress. Its lower part is held, and the cut bonds there are capped with H. The learned PET-MAD-S 1.6 annealed both the glass and the slab's top, and r²SCAN+rVV10 then chose among several forms. The cell holds 2 copies of that patch, and the counts and areas in its description are for one. It carries the product of the fastest first reaction that was found, N–H* + MoO₂(acac)₂ → N–MoO₂(acac)* + Hacac. For this record DFT relaxed all but the 78 held atoms of the slab's 226 (MoSi₆₂C₅H₆₂N₉₂O₄), in a periodic cell of 14.85 by 15.68 Å at 91° (2.33 nm²) that is 27.5 Å high.", "dft": "Plane-wave PAW DFT, with a cutoff of 540 eV (around which the plane waves fade out), the Γ point alone, Gaussian smearing of 0.01 eV and a dipole correction. Each gas is one molecule in a box, at the same cutoff. Structures were converged on r²SCAN+rVV10's own forces, to 0.03 eV/Å unless a doubt says otherwise, by our optimiser, in which a learned potential only chooses the next point. Each energy is then a single point with a search for lower electronic states, magnetic ones included. The values in HSE06-D3(BJ), optB88-vdW, rev-vdW-DF2 and ωB97M-V are such single points on r²SCAN+rVV10's structures, and not those methods' own minima or saddles.", "search_for_poses": "The bound state is the lowest unreacted one that the searches for reactions met, so only places near the reacting sites were tried.", "search_for_reactions": "The sorts of reaction were chosen by rule, from the molecule's groups and the face's sites. Each was searched with the potential PET-MAD (PET-MAD-S 1.6, learned from r²SCAN without spin), with D3(BJ) added, from many docked starts at a few sites of each kind, by climbing from half-made bonds and by driving them. A second search with a learned potential proposed further paths. DFT followed the likeliest paths of the likeliest sorts, going by their tops and by how firmly their products are held. A product is its own path's, and a lower one may lie at another site. A saddle has a negative curvature in DFT, and was followed down on both sides. No barrier was searched for between the gas, the bound state and a path's own start. A lower path, or another reaction altogether, may exist.", "warnings": "The optimiser's points go through the program's interface for dynamics, which can warn of a trajectory's energy whenever the search jumps to an unrelated structure. A real change of electronic state at a given structure shows against its single point, and is then listed as a doubt.", "states": "All of these are r²SCAN+rVV10's, unless a key names another method. An atom's number is its place in the cell, and a bonded neighbour is any atom within about 1.3 times the sum of the covalent radii, which at a saddle can be a mere contact. Energies count from the surface before the step, with any arriving gas far away. An imaginary wavenumber is from DFT's curvature along a direction that the optimiser's model gave, so its size is a lower limit. A slab's gap and edges are those of the whole thin slab at its k-points, surface states and underside included, so they aren't the material's own. Where a molecule has no bound empty level, its LUMO is a state of its box. The dipole is the whole cell's, and is positive where its positive end is on top. Lists of vibrations hold the other atoms still, and so can give a smaller imaginary one. Positions are those of the molecule and the atoms that hold it, with the vacuum along +z."}, "known_errors": ["This method's transition states missed our check against measurements: r²SCAN+rVV10 put 18 of 19, mostly of small molecules on silicon and metals, lower against the gas than experiments do, and was off by 0.38 eV on average (76% of their mean size, or 3.7 decades in a rate at 250 °C), and rev-vdW-DF2 by 0.30 eV (59%). A second check judged r²SCAN+rVV10's mean errors by pass marks that we fixed beforehand. Its measurements are mostly of small molecules, and its desorptions mostly of weakly bound ones, near 200 K. The 55 free-energy barriers to desorption from metals were 22% off, mostly too high, which passes, but is no better than guessing one value for all (rev-vdW-DF2 was 30% off, mostly too low, and misses). Without Au and Ag r²SCAN+rVV10's error is 32%, which would miss. The 31 on bare oxides and graphite were 18% off, which passes (rev-vdW-DF2 was 29% off, and misses). The 20 prefactors of desorption were 1.5 decades off, mostly too high, which only just passes, but is no better than guessing one value for all. The 16 free-energy barriers to a first reaction on metals were 26% off, mostly too low, which misses (rev-vdW-DF2 was 26% off, mostly too low, and misses). The 14 free-energy barriers to a layer's decomposition on metals were 51% off, mostly too high, which misses, and is no better than guessing one value for all (rev-vdW-DF2 was 50% off, and misses). The worst was four times too high, in a perfect layer that left its fragments no free site, and 3 more layers gave no value. The 10 chances that a precursor reacts at a collision were 4.2 decades off, too high in 8, which misses, and is no better than guessing one value for all (rev-vdW-DF2 was 4.0 decades off, too high in 8, and misses). About half of those references are our estimates from the dose that saturates a face, whereas the calculation is for its best site. The 12 chances that H₂ or CH₄ reacts at a collision with a metal were 1.6 decades off, too high in 12, which passes (rev-vdW-DF2 was 1.0 decades off, too high in 10, and passes). The 43 full layers' densities were 27% off, which misses. On metals the outcome was right for 42 of 43 molecules that react on heating, and 18 of 27 that leave whole, which misses. Another 5 of its slowest cases hadn't ended. No rate was checked for a precursor of Mo, Ru or Hf, on a native oxide, or for any precursor on a layer.", "In r²SCAN+rVV10, 39 bound states moved by 0.02 eV on average (1% of the binding), and by 0.2 eV at most. The tops of 34 fastest reactions moved by 0.11 eV (11% of the barrier): four were lower by 0.1 to 0.5 eV, and three were higher, the worst by 0.8 and 1.2 eV. Once a slower reaction's top fell by 0.5 eV, which made it the fastest. Both searches share their potentials and their rules for sites, so they can miss the same path.", "Outside the rates, energies are electronic ones, extrapolated to no smearing, with no zero-point, thermal or entropy terms and no spin–orbit coupling. They hold for this slab and coverage, and the slab's size wasn't varied for this case.", "The face is one ideal slab, without steps, defects or impurities other than any that its description names, and it carries one such molecule in each cell.", "These are calculated steps on ideal slabs, and no forecast of whether or where a film grows, even where the methods agree. A rule that we built on such steps called 22 of 50 published cases of selective deposition rightly (44%), where always saying “no selectivity” gets 25.", "The Si₃N₄ slab isn't in its lowest form. The values here count from the slab as it was prepared, unless they say otherwise."], "doubts": ["This is one patch of 1.2 nm² of one glass, whose sites differ from each other and from other patches'. Its top has tetrahedra that share an edge, which may be unusually reactive.", "The fragment is taken as given. By r²SCAN+rVV10 at 250 °C and 10 Pa it forms at 10^1.9 s⁻¹ for each site. That first reaction has doubts of its own."], "binding": {"value": {"quantity": "adsorption energy, which is negative where it binds. With its sign turned it's the barrier to desorption, if none lies in the way of adsorption", "eV": {"r²SCAN+rVV10": -0.07, "HSE06-D3(BJ)": -0.08, "optB88-vdW": -0.09, "rev-vdW-DF2": -0.06, "ωB97M-V": -0.08}, "agreement": "The slab's 5 methods with dispersion agree on the sign, and span 0.03 eV, about a value near zero."}, "held_by": "no bond or hydrogen bond, going by distances", "shortest_distances_Å": {"its H to the face's N": 2.73}, "states": {"the surface alone": {"bonded_neighbours_Å": {"N182": "H186 1.02, H184 1.02, Si122 1.74", "O215": "C214 1.27, Mo210 2.18"}, "bader_charges_e": {"N182": -1.58, "O215": -1.24}, "gap_eV": {"r²SCAN+rVV10": 1.78, "HSE06-D3(BJ)": 2.8}, "band_edges_from_the_vacuum_eV": {"r²SCAN+rVV10": {"highest_filled": -4.56, "lowest_empty": -2.78}, "HSE06-D3(BJ)": {"highest_filled": -5.17, "lowest_empty": -2.37}}, "dipole_e_Å": 0.93}, "the free molecule": {"bonded_neighbours_Å": {"H227": "H228 0.74", "H228": "H227 0.74"}, "bader_charges_e": {"H227": 0.0, "H228": 0.0}, "homo_lumo_gap_eV": {"r²SCAN+rVV10": 10.91, "HSE06-D3(BJ)": 11.49}}, "the bound molecule": {"bonded_neighbours_Å": {"N182": "H186 1.02, H184 1.02, Si122 1.74", "O215": "C214 1.27, Mo210 2.17", "H227": "H228 0.75", "H228": "H227 0.75"}, "bader_charges_e": {"N182": -1.57, "O215": -1.24, "H227": 0.0, "H228": -0.01, "sum over the atoms from the gas": -0.01}, "gap_eV": {"r²SCAN+rVV10": 1.77, "HSE06-D3(BJ)": 2.78}, "dipole_e_Å": 0.92}}, "vibrations": {"method": "r²SCAN+rVV10, harmonic, with imaginary wavenumbers written as negative", "moving_atoms": "H2", "zero_point_energy_less_the_reactants_eV": 0.06, "wavenumbers_per_cm": [4360, 366, 284, 212, 135, 119]}, "positions_Å": "Si122 11.94 0.94 12.29; N182 11.36 0.88 13.93; H184 11.94 1.54 14.46; H186 11.53 -0.02 14.37; Mo210 12.76 5.93 15.13; C214 10.11 6.25 16.88; O215 10.88 5.54 16.15; H227 9.89 2.36 15.69; H228 9.87 3.02 16.05"}, "reactions": [{"sort": "transfer of its hydrogen to the fragment's acac", "equation": "MoO₂(acac)* + H₂ → MoHO₂* + Hacac", "reacting_bonds": {"where_the_path's_search_began": "at the grafted Mo, with the molecule's hydrogen going straight to the acac", "bonds_to_form": ["H228–O219", "Mo210–H227"], "bonds_to_break": ["H227–H228"], "bonds_free_to_break_or_stay": ["Mo210–O215", "Mo210–O219"]}, "outcome": "One saddle was found on the path.", "values": [{"quantity": "barrier, from the bound molecule to the highest saddle", "eV": {"r²SCAN+rVV10": 1.35, "HSE06-D3(BJ)": 1.35, "optB88-vdW": 1.36, "rev-vdW-DF2": 1.3, "ωB97M-V": 1.52}, "agreement": "The slab's 5 methods with dispersion span 0.22 eV, or 16% of r²SCAN+rVV10's value."}, {"quantity": "energy of the highest saddle, from the reactants apart", "eV": {"r²SCAN+rVV10": 1.28, "HSE06-D3(BJ)": 1.27, "optB88-vdW": 1.28, "rev-vdW-DF2": 1.24, "ωB97M-V": 1.44}, "agreement": "The slab's 5 methods with dispersion agree on the sign, and span 0.20 eV, or 16% of r²SCAN+rVV10's value."}, {"quantity": "reaction energy with all the products on the surface, from the reactants apart", "eV": {"r²SCAN+rVV10": 1.07, "HSE06-D3(BJ)": 0.98, "optB88-vdW": 1.1, "rev-vdW-DF2": 1.06, "ωB97M-V": 1.04}, "agreement": "The slab's 5 methods with dispersion agree on the sign, and span 0.12 eV, or 11% of r²SCAN+rVV10's value."}, {"quantity": "reaction energy with the by-product in the gas, from the reactants apart", "eV": {"r²SCAN+rVV10": 1.28, "HSE06-D3(BJ)": 1.12, "optB88-vdW": 1.38, "rev-vdW-DF2": 1.13, "ωB97M-V": 1.2}, "agreement": "The slab's 5 methods with dispersion agree on the sign, and span 0.26 eV, or 20% of r²SCAN+rVV10's value."}, {"quantity": "desorption energy of the by-product, which includes the surface's relaxation afterwards, with no barrier searched for", "eV": {"r²SCAN+rVV10": 0.21, "HSE06-D3(BJ)": 0.15, "optB88-vdW": 0.29, "rev-vdW-DF2": 0.07, "ωB97M-V": 0.17}, "agreement": "The slab's 5 methods with dispersion agree on the sign, and span 0.22 eV, or 105% of r²SCAN+rVV10's value."}], "states": [{"state": "the path's start", "is": "a minimum", "energy_eV": 0.07, "lengths_Å": {"H228–O219": 3.37, "Mo210–H227": 3.42, "H227–H228": 0.74, "Mo210–O215": 2.2, "Mo210–O219": 2.05}}, {"state": "the saddle", "is": "a saddle", "energy_eV": 1.28, "lengths_Å": {"H228–O219": 1.29, "Mo210–H227": 1.92, "H227–H228": 0.94, "Mo210–O215": 2.05, "Mo210–O219": 3.33}, "angles_deg": {"H227–H228–O219": 170, "Mo210–O219–H228": 30, "H228–H227–Mo210": 102, "O215–Mo210–H227": 75, "O219–Mo210–H227": 40}, "imaginary_wavenumber_per_cm": 696, "bonded_neighbours_Å": {"Mo210": "O211 1.70, O212 1.70, O215 2.05, H227 1.92, N193 1.94", "O215": "C214 1.29, Mo210 2.05", "O219": "C217 1.27", "H227": "H228 0.94, Mo210 1.92", "H228": "H227 0.94"}, "bader_charges_e": {"Mo210": 2.57, "O215": -1.26, "O219": -1.18, "H227": -0.36, "H228": 0.4}, "gap_eV": {"r²SCAN+rVV10": 1.34, "HSE06-D3(BJ)": 2.29}, "dipole_e_Å": 0.98}, {"state": "the path's end", "is": "a minimum", "energy_eV": 1.07, "lengths_Å": {"H228–O219": 1.0, "Mo210–H227": 1.76, "H227–H228": 1.45, "Mo210–O215": 2.17, "Mo210–O219": 3.42}, "bonded_neighbours_Å": {"Mo210": "O212 1.70, O211 1.71, O215 2.17, H227 1.76, N193 1.96", "O215": "C214 1.27, Mo210 2.17", "O219": "H228 1.00, C217 1.31", "H227": "Mo210 1.76", "H228": "O219 1.00"}, "bader_charges_e": {"Mo210": 2.48, "O215": -1.26, "O219": -1.18, "H227": -0.38, "H228": 0.59}, "gap_eV": {"r²SCAN+rVV10": 1.28, "HSE06-D3(BJ)": 2.18}, "dipole_e_Å": 1.14}, {"state": "the surface after the step", "is": "a minimum", "lengths_Å": {"Mo210–H227": 1.73}, "bonded_neighbours_Å": {"Mo210": "O211 1.69, O212 1.71, H227 1.73, N193 1.96, N204 2.56", "H227": "Mo210 1.73"}, "bader_charges_e": {"Mo210": 2.42, "H227": -0.37}, "gap_eV": {"r²SCAN+rVV10": 2.48, "HSE06-D3(BJ)": 3.48}, "band_edges_from_the_vacuum_eV": {"r²SCAN+rVV10": {"highest_filled": -5.1, "lowest_empty": -2.62}, "HSE06-D3(BJ)": {"highest_filled": -5.72, "lowest_empty": -2.23}}, "dipole_e_Å": 0.22, "other_bonds_since_the_reactants": "N204–Mo210 formed"}, {"state": "the leaving gas", "is": "a molecule of C₅H₈O₂", "lengths_Å": {"H228–O219": 1.04}, "bonded_neighbours_Å": {"O215": "C214 1.25", "O219": "H228 1.04, C217 1.31", "H228": "O219 1.04"}, "bader_charges_e": {"O215": -1.2, "O219": -1.2, "H228": 0.65}, "homo_lumo_gap_eV": {"r²SCAN+rVV10": 4.02, "HSE06-D3(BJ)": 4.88}}], "vibrations_at_its_top": {"method": "r²SCAN+rVV10, harmonic, with imaginary wavenumbers written as negative", "moving_atoms": "C5H10MoO2", "zero_point_energy_less_the_reactants_eV": 0.12, "wavenumbers_per_cm": [3441, 3188, 3144, 3129, 3092, 3076, 3028, 2974, 1993, 1588, 1542, 1529, 1483, 1465, 1462, 1445, 1425, 1384, 1379, 1347, 1258, 1225, 1072, 1045, 1044, 1037, 1024, 980, 953, 934, 814, 722, 673, 665, 645, 558, 523, 468, 433, 419, 367, 293, 250, 199, 175, 153, 132, 132, 117, 96, 68, 51, 31, -690]}, "positions_Å": {"the saddle": "N193 12.14 4.48 13.97; Mo210 12.96 5.74 15.20; O211 13.92 6.68 14.16; O212 14.01 4.87 16.22; C213 9.66 5.41 17.84; C214 10.39 6.40 16.99; O215 11.11 5.84 16.06; C216 10.19 7.75 17.18; C217 10.63 8.83 16.38; C218 9.90 10.12 16.45; O219 11.62 8.76 15.57; H220 10.37 4.70 18.26; H221 8.97 4.85 17.21; H222 9.10 5.89 18.64; H223 9.46 8.01 17.93; H224 8.98 10.04 15.85; H225 9.60 10.34 17.48; H226 10.50 10.93 16.05; H227 13.03 7.26 16.38; H228 12.44 7.85 15.96", "the surface after the step": "N193 12.30 4.31 13.97; N204 14.14 1.99 14.86; Mo210 13.41 4.34 15.58; O211 12.69 5.61 16.44; O212 15.09 4.65 15.47; H227 13.04 3.19 16.82"}}, {"sort": "transfer of its hydrogen to the fragment's O", "equation": "MoO₂(acac)* + H₂ → MoHO(OH)(acac)*", "reacting_bonds": {"where_the_path's_search_began": "at the grafted Mo, with the molecule's hydrogen going straight to the O", "bonds_to_form": ["H228–O211", "Mo210–H227"], "bonds_to_break": ["H227–H228"]}, "outcome": "One saddle was found on the path.", "values": [{"quantity": "barrier, from the bound molecule to the highest saddle", "eV": {"r²SCAN+rVV10": 1.48, "HSE06-D3(BJ)": 1.69, "optB88-vdW": 1.61, "rev-vdW-DF2": 1.49, "ωB97M-V": 1.73}, "agreement": "The slab's 5 methods with dispersion span 0.25 eV, or 17% of r²SCAN+rVV10's value."}, {"quantity": "energy of the highest saddle, from the reactants apart", "eV": {"r²SCAN+rVV10": 1.42, "HSE06-D3(BJ)": 1.6, "optB88-vdW": 1.52, "rev-vdW-DF2": 1.43, "ωB97M-V": 1.64}, "agreement": "The slab's 5 methods with dispersion agree on the sign, and span 0.22 eV, or 15% of r²SCAN+rVV10's value."}, {"quantity": "reaction energy with all the products on the surface, from the reactants apart", "eV": {"r²SCAN+rVV10": 0.31, "HSE06-D3(BJ)": 0.24, "optB88-vdW": 0.43, "rev-vdW-DF2": 0.35, "ωB97M-V": 0.33}, "agreement": "The slab's 5 methods with dispersion agree on the sign, and span 0.19 eV, or 61% of r²SCAN+rVV10's value."}], "notes": ["HSE06-D3(BJ)'s values are less sure, since the program warned of the path's end (dispersion reference change)."], "states": [{"state": "the saddle", "is": "a saddle", "energy_eV": 1.42, "lengths_Å": {"H228–O211": 1.24, "Mo210–H227": 1.94, "H227–H228": 1.07}, "angles_deg": {"H227–H228–O211": 143, "H228–H227–Mo210": 72}, "imaginary_wavenumber_per_cm": 1447, "bonded_neighbours_Å": {"Mo210": "O212 1.69, O211 1.83, O215 2.08, O219 2.19, H228 1.90, H227 1.94, N193 1.92", "O211": "H228 1.24, Mo210 1.83", "H227": "Mo210 1.94", "H228": "O211 1.24, Mo210 1.90"}, "bader_charges_e": {"Mo210": 2.62, "O211": -0.98, "H227": -0.35, "H228": 0.39, "sum over the atoms from the gas": 0.04}, "gap_eV": {"r²SCAN+rVV10": 1.53, "HSE06-D3(BJ)": 2.45}, "dipole_e_Å": 1.23}, {"state": "the path's end", "is": "a minimum", "energy_eV": 0.31, "lengths_Å": {"H228–O211": 1.01, "Mo210–H227": 1.72, "H227–H228": 3.37}, "bonded_neighbours_Å": {"Mo210": "O212 1.69, O211 1.86, O215 2.14, O219 2.25, H227 1.72, N193 1.93", "O211": "H228 1.01, Mo210 1.86", "H227": "Mo210 1.72", "H228": "O211 1.01"}, "bader_charges_e": {"Mo210": 2.55, "O211": -1.15, "H227": -0.3, "H228": 0.62, "sum over the atoms from the gas": 0.32}, "gap_eV": {"r²SCAN+rVV10": 1.61, "HSE06-D3(BJ)": 2.56}, "dipole_e_Å": 0.85}]}], "other_sorts_that_were_searched": [{"sort": "addition of its H–H to the fragment's oxygen", "equation": "MoO₂(acac)* + H₂ → (MoO₂(acac)·H₂)*, with its H–H bond parted", "outcome": "The potential ranked it behind those above, so DFT didn't follow it."}], "rates": {"about": "Rates are by transition-state theory, from each named method's energies on r²SCAN+rVV10's structures, with a value for each temperature. The spread is the range of the methods' logarithms. rev-vdW-DF2 and optB88-vdW are close kin, so their agreement shows little. Gases are ideal, with their translation, rigid rotation, symmetry number and spin. Calculated vibrations are r²SCAN+rVV10's harmonic ones, of the whole molecule and of the surface's light atoms that it engages. A small imaginary one counts as real, and any under 50 cm⁻¹ is raised to that. Estimated vibrations come from a rule of ours, which turns a gas's rigid motions into soft vibrations and is fitted to calculated ones, so their prefactors are only typical ones. On 919 calculated states, most of them outside that fit, it misses the free energy's thermal part by 12% on average (about 13-fold in a rate at 280 °C), and by far more with bulky ligands, so it's shifted to match a like calculated state where there is one. Where H₂ meets a precursor's fragment, the estimate for a top or an added product is instead the median of the like calculated ones, which misses those by 7% on average. Every site is taken to cover 0.2 nm², to match the calculated one, to ignore its neighbours and to trap each molecule that strikes it while it's empty. Desorption follows from that by detailed balance. “At once” marks a constant over kT/h, about 10¹³ s⁻¹, where this theory fails and no spread is given. A reaction's rate is how fast an unreacted site is converted for good, if that were its only reaction. A product can fall back until its by-product leaves, or until a further step uses it up, which is assumed to take a second. Only the time that a site spends unreacted is counted, so a rate can exceed that step's. The rate includes the wait for a molecule, so it can't exceed the collisions, and methods that all reach that limit may still differ on the barrier. Tunnelling, other conformers and a weakly bound molecule's free gliding are left out, so the spread isn't the whole error. These are single steps on an ideal face, and not rates of growth.", "celsius": [150, 250, 350, 450], "gas_pressure_Pa": 10, "log10_collisions_with_a_site_per_second": [5.3, 5.2, 5.2, 5.1], "the_whole_molecule": {"vibrations": "calculated", "entropy_of_adsorption_J_per_mol_K_at_250_C_and_1_bar": -80, "desorption": {"log10_rate_constant_per_second": {"r²SCAN+rVV10": ["at once", "at once", "at once", "at once"], "rev-vdW-DF2": ["at once", "at once", "at once", "at once"], "optB88-vdW": ["at once", "at once", "at once", "at once"], "HSE06-D3(BJ)": ["at once", "at once", "at once", "at once"], "ωB97M-V": ["at once", "at once", "at once", "at once"]}}, "log10_share_of_sites_taken_if_it_did_not_react": {"r²SCAN+rVV10": [-8.2, -8.2, -8.2, -8.2], "rev-vdW-DF2": [-8.4, -8.3, -8.3, -8.3], "optB88-vdW": [-8.0, -8.1, -8.1, -8.1], "HSE06-D3(BJ)": [-8.0, -8.1, -8.1, -8.1], "ωB97M-V": [-8.1, -8.1, -8.1, -8.1], "spread": [0.4, 0.2, 0.2, 0.2]}}, "reactions": [{"equation": "MoO₂(acac)* + H₂ → MoHO₂* + Hacac", "vibrations": "calculated", "over_its_transition_state_from_the_bound_molecule": {"log10_prefactor_per_second_at_250_C": 10.8, "arrhenius_activation_energy_eV_at_250_C": {"r²SCAN+rVV10": 1.32, "rev-vdW-DF2": 1.27, "optB88-vdW": 1.34, "HSE06-D3(BJ)": 1.33, "ωB97M-V": 1.5}, "log10_rate_constant_per_second": {"r²SCAN+rVV10": [-5.0, -2.0, 0.1, 1.5], "rev-vdW-DF2": [-4.4, -1.5, 0.4, 1.9], "optB88-vdW": [-5.2, -2.1, -0.1, 1.4], "HSE06-D3(BJ)": [-5.1, -2.0, 0.0, 1.5], "ωB97M-V": [-7.1, -3.7, -1.4, 0.3], "spread": [2.7, 2.2, 1.8, 1.6]}}, "log10_reverse_rate_constant_per_second": {"r²SCAN+rVV10": [11.2, 11.5, 11.7, 11.8], "rev-vdW-DF2": [11.4, 11.7, 11.8, 11.9], "optB88-vdW": [11.5, 11.7, 11.9, 12.0], "HSE06-D3(BJ)": [10.2, 10.6, 11.0, 11.2], "ωB97M-V": [8.8, 9.5, 10.0, 10.4], "spread": [2.7, 2.2, 1.9, 1.6]}, "desorption_of_its_by_product": "at once", "log10_chance_that_a_colliding_molecule_reacts_before_it_leaves": {"r²SCAN+rVV10": [-18.5, -15.4, -13.3, -11.8], "rev-vdW-DF2": [-18.1, -15.1, -13.0, -11.6], "optB88-vdW": [-18.5, -15.4, -13.3, -11.8], "HSE06-D3(BJ)": [-18.4, -15.3, -13.3, -11.8], "ωB97M-V": [-20.4, -17.0, -14.6, -13.0], "spread": [2.3, 1.9, 1.6, 1.4]}, "log10_rate_per_site_per_second_if_it_were_the_only_reaction": {"r²SCAN+rVV10": [-13.2, -10.2, -8.2, -6.7], "rev-vdW-DF2": [-12.8, -9.9, -7.9, -6.4], "optB88-vdW": [-13.2, -10.2, -8.2, -6.7], "HSE06-D3(BJ)": [-13.1, -10.1, -8.1, -6.6], "ωB97M-V": [-15.2, -11.8, -9.5, -7.8], "spread": [2.4, 1.9, 1.6, 1.4]}}, {"equation": "MoO₂(acac)* + H₂ → MoHO(OH)(acac)*", "note": "By r²SCAN+rVV10 at 150 °C its product mostly falls back, so its rate rests on the assumed further step, and would be higher if that is quicker.", "vibrations": "calculated and estimated", "over_its_transition_state_from_the_bound_molecule": {"log10_prefactor_per_second_at_250_C": 10.7, "log10_rate_constant_per_second": {"r²SCAN+rVV10": [-6.6, -3.3, -1.0, 0.6], "rev-vdW-DF2": [-6.6, -3.3, -1.1, 0.6], "optB88-vdW": [-8.1, -4.5, -2.0, -0.3], "HSE06-D3(BJ)": [-9.0, -5.2, -2.7, -0.8], "ωB97M-V": [-9.5, -5.6, -3.0, -1.1], "spread": [2.9, 2.3, 2.0, 1.7]}}, "log10_rate_per_site_per_second_if_it_were_the_only_reaction": {"r²SCAN+rVV10": [-16.0, -15.0, -14.3, -13.8], "rev-vdW-DF2": [-16.5, -15.3, -14.6, -14.0], "optB88-vdW": [-17.4, -16.1, -15.2, -14.6], "HSE06-D3(BJ)": [-17.1, -14.4, -13.7, -13.3], "ωB97M-V": [-17.6, -15.2, -14.4, -13.9], "spread": [1.6, 1.7, 1.5, 1.3]}}]}, "run_times": ["r²SCAN+rVV10 relaxation, with the learned potential PET-MAD choosing the steps, 8 runs (213 to 228 atoms): 94 to 1,679 s each on 16 vCPUs (AMD EPYC, Intel Xeon).", "r²SCAN+rVV10 single point, with a search for lower electronic states, 14 runs (213 to 228 atoms): 151 to 810 s each on 16 vCPUs (AMD EPYC, Intel Xeon).", "r²SCAN+rVV10 relaxation of a molecule in the DFT code, with the learned potential PET-MAD choosing the steps, 2 runs (2 to 15 atoms): 13 to 40 s each on 8 vCPUs (AMD EPYC).", "r²SCAN+rVV10 single point of a molecule in the DFT code, with a search for lower electronic states, 2 runs (2 to 15 atoms): 18 to 41 s each on 8 vCPUs (AMD EPYC).", "search for the step's paths with the learned potential PET-MAD and D3(BJ), 3 runs (228 atoms): 2,850 to 4,880 s each on 16 vCPUs (AMD EPYC, Intel Xeon).", "first guesses at the step's saddles with the learned potential PET-MAD and D3(BJ), 3 runs (228 atoms): 536 to 1,080 s each on 16 vCPUs (AMD EPYC, Intel Xeon).", "searches for saddles and their ends with a learned potential, and not DFT, 9 runs (228 atoms): 5 to 87 s each on one shared H100.", "turning groups about their bonds, with no energies, 3 runs: 4 s each on 4 vCPUs (Intel Xeon).", "checks of the proposed structures with the learned potential PET-MAD and D3(BJ), 3 runs (228 atoms): 391 to 752 s each on 8 vCPUs (AMD EPYC, Intel Xeon).", "r²SCAN+rVV10 search for saddles and their ends in the DFT code, with the learned potential PET-MAD choosing the steps, 2 runs (228 atoms): 1,041 to 1,138 s each on 32 vCPUs (AMD EPYC).", "anneals by molecular dynamics, and relaxations with a learned potential, and not DFT, 2 runs (213 to 228 atoms): 29 to 77 s each on one shared H100.", "rev-vdW-DF2 single point of a molecule in the DFT code, with a search for lower electronic states, 2 runs (2 to 15 atoms): 10 to 61 s each on 8 vCPUs (AMD EPYC).", "optB88-vdW single point of a molecule in the DFT code, with a search for lower electronic states, 2 runs (2 to 15 atoms): 10 to 61 s each on 8 vCPUs (AMD EPYC).", "HSE06-D3(BJ) single point of a molecule in the DFT code, with a search for lower electronic states, 2 runs (2 to 15 atoms): 9 to 95 s each on 8 vCPUs (AMD EPYC).", "ωB97M-V single point of a molecule in the DFT code, with a search for lower electronic states, 2 runs (2 to 15 atoms): 25 to 122 s each on 8 vCPUs (AMD EPYC, Intel Xeon).", "rev-vdW-DF2 single point, with a search for lower electronic states (226 atoms): 345 s on 16 vCPUs (Intel Xeon).", "optB88-vdW single point, with a search for lower electronic states (226 atoms): 280 s on 16 vCPUs (Intel Xeon).", "HSE06-D3(BJ) single point, with a search for lower electronic states (226 atoms): 1,741 s on 16 vCPUs (Intel Xeon).", "a run of the DFT code that needed more memory, 3 runs (213 to 228 atoms): 853 to 993 s each on 16 vCPUs (AMD EPYC, Intel Xeon).", "ωB97M-V single point, with a search for lower electronic states (226 atoms): 963 s on 32 vCPUs (AMD EPYC).", "rev-vdW-DF2 single points on 4 structures in the DFT code, with a search for lower electronic states (228 atoms): 372 s on 16 vCPUs (AMD EPYC).", "optB88-vdW single points on 4 structures in the DFT code, with a search for lower electronic states (228 atoms): 917 s on 16 vCPUs (Intel Xeon).", "HSE06-D3(BJ) single points on 4 structures in the DFT code, with a search for lower electronic states (228 atoms): 1,519 s on 16 vCPUs (AMD EPYC).", "ωB97M-V single points on 4 structures in the DFT code, with a search for lower electronic states (228 atoms): 3,772 s on 32 vCPUs (AMD EPYC).", "rev-vdW-DF2 single points on 3 structures in the DFT code, with a search for lower electronic states (228 atoms): 279 s on 16 vCPUs (AMD EPYC).", "optB88-vdW single points on 3 structures in the DFT code, with a search for lower electronic states (228 atoms): 258 s on 16 vCPUs (AMD EPYC).", "HSE06-D3(BJ) single points on 3 structures in the DFT code, with a search for lower electronic states (228 atoms): 1,512 s on 16 vCPUs (AMD EPYC).", "ωB97M-V single points on 3 structures in the DFT code, with a search for lower electronic states (228 atoms): 7,886 s on 32 vCPUs (Intel Xeon).", "r²SCAN+rVV10 force constants by finite differences in the DFT code, 9 runs (213 to 228 atoms): 118 to 2,167 s each on 16 vCPUs (AMD EPYC, Intel Xeon).", "r²SCAN+rVV10 force constants by finite differences in the DFT code, 2 runs (2 to 15 atoms): 25 to 813 s each on 8 vCPUs (AMD EPYC, Intel Xeon)."]}